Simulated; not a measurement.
{"formula": "Y4PSe3", "space_group": "Cmmm", "property": "relaxed structure and formation energy", "method": {"name": "r²SCAN", "program": "dft", "known_error": "On compounds other than oxides and halides in our tests, it missed measured formation enthalpies by 0.06 eV per atom and volumes by 1.6% on average. Its competing phases and elements may have used one too. Put on one zero, their energies agreed within 0.13 meV per atom in nine of ten, but about one magnetic run in fifty ended in another state."}, "notes": ["A learned potential took the relaxation's first steps, and DFT finished it. No distortion of lower symmetry was looked for, except any that an order of spins or orbitals brings, so the crystal may be unstable against one.", "The hull is built from a list of measured and predicted phases of these elements, in the same method. Most of those were relaxed by a learned potential and then loosely by DFT, which in a few left the potential's cell as it was.", "In our tests the cohesive energies of 22 transition metals missed by 0.4 eV per atom on average, and a compound carries its elements' errors in proportion.", "The states at the Fermi level are averaged over about 0.1 eV.", "A label such as Y1 counts that element's sites, in the structure's order.", "The formation energy is relative to hcp Y (ferromagnetic in r²SCAN, unlike the real metal; the moments lower that metal by about 40 meV per Y atom), black P (measured enthalpies usually start from red P or else from white P, which lies higher) and trigonal Se."], "caution": "Some of these results are doubtful; see the notes after them.", "structure": {"cell": {"a": 8.19, "b": 11.502, "c": 4.034}, "sites": [["Y", "4g", 0.27, 0, 0], ["Y", "4j", 0, 0.2624, 0.5], ["P", "2c", 0.5, 0, 0.5], ["Se", "2d", 0, 0, 0.5], ["Se", "4e", 0.25, 0.25, 0]], "relaxed_in": "r²SCAN", "before_relaxation": {"source": "a calculated one from the Alexandria database", "space_group": "Cmmm", "cell": {"a": 8.208, "b": 11.529, "c": 4.047}, "sites": [["Y", "4g", 0.2697, 0, 0], ["Y", "4j", 0, 0.2623, 0.5], ["P", "2c", 0.5, 0, 0.5], ["Se", "2d", 0, 0, 0.5], ["Se", "4e", 0.25, 0.25, 0]]}}, "values": {"formation_energy_eV_per_atom": -2.047, "energy_above_hull_meV_per_atom": 0, "cohesive_energy_eV_per_atom": 5.48, "band_gap_eV": 0.0, "states_at_fermi_level_per_eV_per_atom": 0.37, "unenhanced_sommerfeld_coefficient_mJ_per_K2_per_mol_of_atoms": 0.88, "density_g_per_cm3": 5.45, "volume_Å3_per_atom": 23.75, "magnetic_order": "none", "dimensions_of_bonding": 3, "is_polar": false, "nearest_neighbours_Å": {"Y–P": 2.73, "Y–Se": 2.88}, "neighbours": {"Y1": "2 P at 2.76 Å and 4 Se (2 at 2.88 and 2 at 2.99 Å) [YP₂Se₄ octahedron, angles 85 to 94°]", "Y2": "1 P at 2.73 Å and 5 Se (4 at 2.88 and 1 at 3.02 Å) [YPSe₅ octahedron]", "P": "6 Y (2 at 2.73 and 4 at 2.76 Å)", "Se1": "6 Y (4 at 2.99 and 2 at 3.02 Å)", "Se2": "6 Y at 2.88 Å"}, "shortest_distances_of_other_pairs_Å": {"Y–Y": 3.77}, "lowest_mixture_of_other_formulas": [{"formula": "Y6PSe5", "space_group": "C2/m", "share_of_atoms": 0.75, "formation_energy_eV_per_atom": -2.045, "structure_is_from": "Alexandria"}, {"formula": "Y2PSe", "space_group": "R-3m", "share_of_atoms": 0.25, "formation_energy_eV_per_atom": -2.048, "structure_is_by_analogy": true}], "energy_above_that_mixture_meV_per_atom": -1}, "notes_on_the_results": {"notes": ["Through its 2 P and 4 Se, Y1 shares edges with 12 Y, and corners with 6 Y (Y–P/Se–Y 180°). Through its 1 P and 5 Se, Y2 shares edges with 12 Y, and corners with 6 Y (Y–P/Se–Y 180°).", "Learned potentials relaxed some other structures of this formula and put them higher, and DFT didn't calculate them, so one may still be lower. The nearest is in space group I4/mmm, and is estimated to lie about 20 meV per atom higher.", "The relaxed crystal is itself among the listed phases, one from Alexandria.", "No lower state came from starting with parallel spins."]}, "run_times": {"relaxation_and_ground_state": ["The learned potential PET-MAD, first guess at the structure, which DFT may not use (8 atoms): 10 s on 4 vCPUs (Intel Xeon).", "r²SCAN single point, 5 runs (8 atoms): from 11 s (180 k-points, light settings) to 21 s (432 k-points) on 4 vCPUs (AMD EPYC), summing to 77 s.", "r²SCAN relaxation (8 atoms, 224 k-points, 4 steps): 8 s on 16 vCPUs (AMD EPYC).", "r²SCAN single point with band energies (8 atoms, 240 k-points, bands at 185 k-points): 13 s on 16 vCPUs (AMD EPYC).", "Together these used 11 vCPU-minutes."]}}